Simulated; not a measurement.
{"formula": "La3AuC", "space_group": "P2_1/m", "property": "plasma frequency and Fermi velocity", "method": {"name": "r²SCAN", "program": "The DFT code and BoltzTraP2 26.3.1", "known_error": "In our tests on 28 metals, its plasma frequencies missed the measured ones by 13% in the median and were mostly too high, most of all in the magnets Fe and FeSn, at 1.7 and 2.6 times the measured."}, "notes": ["BoltzTraP2 interpolated the bands from 4230 irreducible k-points. The sums over the Fermi surface are at 300 K, without spin–orbit coupling. The plasma frequency is Drude's, unscreened. All electrons are taken to have one mean free path λ, which isn't calculated. Correlations that make electrons heavier are left out."], "caution": "The crystal's structure or ground state is in some doubt; see the notes after the results.", "values": {"plasma_frequency_eV": 2.33, "rms_fermi_velocity_1e5_m_per_s": 2.52, "resistivity_times_mean_free_path_1e-16_ohm_m2": 24.7, "lowest_plasma_frequency_eV": 2.2, "highest_plasma_frequency_eV": 2.51, "resistivity_times_mean_free_path_along_best_axis_1e-16_ohm_m2": 22.1, "resistivity_times_mean_free_path_along_worst_axis_1e-16_ohm_m2": 26.7}, "structure": {"cell": {"a": 7.508, "b": 3.871, "c": 9.906, "beta": 106.87}, "sites": [["La", "2e", 0.0852, 0.25, 0.3743], ["La", "2e", 0.2195, 0.25, 0.9176], ["La", "2e", 0.5829, 0.25, 0.3208], ["Au", "2e", 0.7519, 0.25, 0.8317], ["C", "2e", 0.1684, 0.25, 0.652]], "relaxed_in": "r²SCAN", "starting_structure": "a calculated one from the Alexandria database"}, "ground_state": {"method": "r²SCAN", "program": "dft", "energy_above_hull_meV_per_atom": 53, "magnetic_order": "none"}, "notes_on_the_results": {"notes": ["The plasma frequency is 2.51 eV along b, 2.26 at 15° from [101] and 2.20 at 2° from [10−1], with a root mean square of 2.33. On their own k-mesh, these sums have 0.90 states per eV and atom at the Fermi level.", "The resistivity times λ is 22.1 × 10⁻¹⁶ Ω m² along b, 25.8 at 17° from [10−1] and 26.7 along [101], with a harmonic mean of 24.7.", "The remaining notes are on the crystal's structure and ground state.", "Started from a learned potential's guess instead, DFT relaxes the crystal into another form, with space group P2_1/m and 27.53 Å³ per atom, which is 8 meV per atom lower, and which the energy above the hull doesn't count."]}, "run_times": {"this_property": ["r²SCAN single point with band energies, 12 runs (10 atoms, 168 k-points): from 22 s (bands at 320 k-points) to 77 s (bands at 1,410 k-points) on 16 vCPUs (Intel Xeon), summing to 8.3 min.", "BoltzTraP2, band interpolation and Boltzmann transport, 4 runs (10 atoms): from 3 s (8 bands, 84 irreducible k-points) to 10 s (8 bands, 1,534 irreducible k-points) on 4 vCPUs (AMD EPYC), summing to 19 s.", "BoltzTraP2, band interpolation and Boltzmann transport (10 atoms, 8 bands, 4,230 irreducible k-points): 37 s on 32 vCPUs (AMD EPYC).", "Together these used 2.6 vCPU-hours."]}}